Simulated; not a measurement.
{"formula": "Ba2BiAlS5", "space_group": "Pnma", "property": "spin–orbit splittings at the band edges", "method": {"name": "r²SCAN with spin–orbit coupling", "program": "dft", "known_error": "In our tests on 11 semiconductors with no atom heavier than tellurium, r²SCAN's split-off energies were typically 5% under the measured ones (in Carrier and Wei, arXiv:cond-mat/0403409), while its gaps are usually too narrow, and its spin splittings have had only one test against measurement (Sakano et al., arXiv:1205.3005)."}, "notes": ["The bands, and so the gap, were made self-consistent with spin–orbit coupling, with no atom moved.", "The crystal has an inversion, which with time reversal keeps every level twofold, so no band's spins are split.", "Coordinates of k are in the reciprocal axes of the conventional cell.", "The remaining notes are on the crystal's structure and ground state.", "Without spin–orbit coupling, the gap in r²SCAN+rVV10 of a compound of Pb, Bi or Po can be far wider than the real one, as it is in PbTe and Bi₂Te₃.", "With spin–orbit coupling a gap in r²SCAN+rVV10 is usually too narrow, so it needn't be nearer the real one than the gap without."], "caution": "The crystal's structure or ground state is in some doubt; see the notes after the results.", "structure": {"cell": {"a": 12.151, "b": 8.916, "c": 8.901}, "sites": [["Ba", "8d", 0.1774, 0.0094, 0.114], ["Bi", "4c", 0.4842, 0.25, 0.9595], ["Al", "4c", 0.4054, 0.25, 0.3246], ["S", "4c", 0.0046, 0.25, 0.9695], ["S", "4c", 0.2265, 0.25, 0.3781], ["S", "4c", 0.2859, 0.25, 0.869], ["S", "8d", 0.0549, 0.5506, 0.6768]], "relaxed_in": "r²SCAN+rVV10", "starting_structure": "a guess, made by putting other elements into another crystal's structure, and relaxing or resizing it with learned potentials"}, "values": {"r²SCAN_gap_without_the_coupling_eV": 2.85, "r²SCAN_gap_with_the_coupling_eV": 2.44, "valence_top_at": "zone-boundary point k = (0, 0.5, 0.5)", "conduction_bottom_at": "near k = (0, 0, 0.17)", "valence_spin_splitting_meV": 0, "valence_spin_splitting_coefficient_α_eV_Å": 0, "conduction_spin_splitting_meV": 0, "conduction_spin_splitting_coefficient_α_eV_Å": 0}, "ground_state": {"method": "r²SCAN+rVV10", "program": "dft", "energy_above_hull_meV_per_atom": 0, "magnetic_order": "none"}, "notes_on_the_results": {"notes": ["Without the coupling, neither edge is a threefold level that lies clear of the other bands, so no split-off energy is given.", "The remaining notes are on the crystal's structure and ground state.", "The ground state's band edges weren't searched for again with spin–orbit coupling, so its gap with that may be too wide."]}, "run_times": {"this_property": ["r²SCAN single point (36 atoms, 18 k-points): 32 s on 4 vCPUs (AMD EPYC).", "r²SCAN single point (36 atoms, 36 k-points): 14 s on 16 vCPUs (AMD EPYC).", "r²SCAN single point with band energies, 2 runs (36 atoms, 18 k-points): 17 s (bands at 19 k-points) and 37 s (bands at 49 k-points) on 16 vCPUs (AMD EPYC).", "r²SCAN+SOC single point with band energies (36 atoms, 18 k-points, with a search for the band edges over many further k-points): 53 s on 16 vCPUs (AMD EPYC).", "Together these used 34 vCPU-minutes."]}}